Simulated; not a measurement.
{"formula": "Mg2CoRh5B2", "space_group": "P4/mbm", "property": "surface energy and work function", "of": {"face": "(1 1 0)", "terminations": ["2 Co, with MgRh2 at 0.96 Å beneath it as cut", "MgRh2, with B at 0.67 Å beneath it as cut"]}, "method": {"name": "r²SCAN on a slab", "program": "dft", "known_error": "In our r²SCAN tests on four faces of Fe and Ni, work functions were 0.25 to 1.0 eV too low, and Fe's mean surface energy matched measurement; other magnets' are untested."}, "notes": ["The slab was started in the crystal's magnetic order, and no other was tried at the face.", "The surface stress is rough: in our test on one face of a metal, it went from 0.8 to 1.9 N/m with the mesh and the thickness.", "The moments are sizes, for each element's outermost atoms, however deep those lie. Each is within a sphere whose radius is about 0.4 of its atom's shortest bond, so a change in that bond at the face changes the value by that alone.", "The cut breaks 20.9 Co–Rh (2.56 Å), 20.9 Mg–Rh (2.79 Å), 10.5 Rh–Rh (2.98 Å) and 5.2 Mg–B (2.60 Å) bonds per nm², for the two new faces together.", "The slab's two sides differ, so its energy and stress are their means, and any pair of numbers is in the order of the terminations.", "The slab is bare and stoichiometric. A learned potential (PET-OMat) chose its cut and starting positions, from which r²SCAN relaxed it, with its middle held. A reconstruction may have been missed, and no other thickness was tried.", "The remaining notes are on the crystal's structure and ground state.", "r²SCAN can give a metal moments that are too large, or that the real one lacks, and can choose the wrong order."], "values": {"mean_surface_energy_J_per_m2": 2.1, "work_function_eV": [4.3, 4.52], "mean_tensile_surface_stress_averaged_over_directions_N_per_m": 2.1, "outer_atoms_move_out_from_slab_middle_A": [{"Co": -0.06}, {"Mg": -0.13, "Rh": -0.2}], "moment_within_spheres_of_topmost_atoms_μB": [{"Co": 2.27}, {"Co": 2.33}], "their_moment_within_spheres_in_the_crystal_μB": [{"Co": 2.32}, {"Co": 2.32}]}, "structure": {"cell": {"a": 9.312, "c": 2.901}, "sites": [["Mg", "4g", 0.1761, 0.6761, 0], ["Co", "2a", 0, 0, 0], ["Rh", "2c", 0, 0.5, 0.5], ["Rh", "8j", 0.0712, 0.2151, 0.5], ["B", "4g", 0.3734, 0.8734, 0]], "relaxed_in": "r²SCAN", "starting_structure": "a calculated one from the Materials Cloud three-dimensional crystals database, as copied in the data set Massive Atomic Diversity", "slab": {"atoms": 40, "thickness_A": 13.2, "surface_cell": {"a": 2.9, "b": 13.17, "gamma": 90.0}}}, "ground_state": {"method": "r²SCAN", "program": "dft", "energy_above_hull_meV_per_atom": 0, "magnetic_order": "ferromagnetic"}, "notes_on_the_results": {"notes": ["Another cut of this face gives 2.09 J/m²."]}, "run_times": {"this_property": ["The learned potential PET-OMat, first guess at the structure, which DFT may not use (20 atoms): 11 s on 4 vCPUs (AMD EPYC).", "The learned potential PET-OMat, screening and relaxations of candidate slabs, 4 runs: from 48 s (at most 109 atoms, 2 faces) to 2.5 min (at most 96 atoms, 7 faces) on 16 vCPUs, summing to 5.7 min.", "r²SCAN relaxation in a fixed cell, 6 runs (spin-polarised, cell with vacuum): from 1.9 min (40 atoms, 39 k-points, 5 steps) to 6.5 min (60 atoms, 26 k-points, 5 steps) on 16 vCPUs (AMD EPYC), summing to 23 min.", "r²SCAN single point, 9 runs (spin-polarised): from 61 s (20 atoms, 950 k-points) to 5.9 min (60 atoms, 57 k-points, cell with vacuum) on 16 vCPUs (AMD EPYC), summing to 29 min.", "Together these used 15 vCPU-hours.", "These runs were for 6 cuts of its faces together."]}}